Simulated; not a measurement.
{"formula": "Zr4CuSi4", "space_group": "C2/m", "property": "electric field gradients and quadrupole couplings", "method": {"name": "r²SCAN", "program": "dft", "known_error": "In our tests on 74 crystals, 83 quadrupole couplings of various elements lay typically 10% from the measured ones, and within 25% four times in five, though small ones can be far off."}, "notes": ["The gradients are for atoms at rest. Vzz is the tensor's principal value of largest size. A coupling is the size of eQVzz/h, for the isotope's tabulated quadrupole moment Q (Stone, IAEA, INDC(NDS)-0833, 2021). A site's number counts its element's sites in the structure's order."], "caution": "Some of these results are doubtful; see the notes after them.", "structure": {"cell": {"a": 9.83, "b": 3.783, "c": 8.698, "beta": 109.44}, "sites": [["Zr", "4i", 0.1085, 0, 0.3802], ["Zr", "4i", 0.2442, 0, 0.8424], ["Cu", "2a", 0, 0, 0], ["Si", "4i", 0.3876, 0, 0.386], ["Si", "4i", 0.4639, 0, 0.1482]], "relaxed_in": "r²SCAN", "starting_structure": "a guess, made by putting other elements into another crystal's structure, and relaxing or resizing it with learned potentials"}, "values": {"sites": {"Zr1": {"Vzz_1e21_V_per_m2": -3.09, "asymmetry": 0.23, "isotope": "91Zr", "quadrupole_coupling_size_MHz": 13.2, "highest_NQR_line_MHz": 3.91}, "Zr2": {"Vzz_1e21_V_per_m2": -1.21, "asymmetry": 0.72, "isotope": "91Zr", "quadrupole_coupling_size_MHz": 5.16, "highest_NQR_line_MHz": 1.43}, "Cu": {"Vzz_1e21_V_per_m2": -3.11, "asymmetry": 0.08, "Vzz_axis": "at 88° to its shortest bond (to Si)", "isotope": "63Cu", "quadrupole_coupling_size_MHz": 16.5, "highest_NQR_line_MHz": 8.27}, "Si1": {"Vzz_1e21_V_per_m2": -1.72, "asymmetry": 0.41}, "Si2": {"Vzz_1e21_V_per_m2": 4.29, "asymmetry": 0.37}}}, "ground_state": {"method": "r²SCAN", "program": "dft", "energy_above_hull_meV_per_atom": 0, "magnetic_order": "none"}, "notes_on_the_results": {"notes": ["By Löwdin's projections, Cu's d orbitals hold 9.65 electrons, and dxy + dx²−y² − (dxz + dyz)/2 − dz² is −0.07, with z along the axis of Vzz. These counts move charge from anions to cations, so they compare only between sites with like neighbours, and to about 0.03 electron. A positive imbalance makes Vzz more positive, but uneven p orbitals, which aren't counted, often outweigh it.", "At Zr1, Zr2, Si1 and Si2, a coarser mesh of k-points may change the gradient by up to a quarter, or by 0.04 × 10²¹ V/m² where it is small."]}, "run_times": {"this_property": ["r²SCAN single point with electric field gradients, 2 runs (9 atoms): 17 s (1,296 k-points) and 35 s (2,904 k-points) on 16 vCPUs (AMD EPYC).", "r²SCAN single point (9 atoms, 675 k-points): 12 s on 16 vCPUs (AMD EPYC).", "Together these used 17 vCPU-minutes."]}}